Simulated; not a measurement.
{"formula": "PbMnPuO5", "space_group": "C2/c", "property": "band gap", "method": {"name": "HSE06, without phonons or spin–orbit coupling", "program": "dft", "known_error": "We have no test on such magnets, and in our tests on four magnetic dioxides of actinides HSE06 missed the measured gap by 0.3 eV on average."}, "notes": ["The least direct gap is taken within one spin.", "Spin–orbit coupling, which is left out, may narrow this gap.", "In our tests on 186 insulators with lead, it took 0.3 eV off the gap in the median, and up to 1.4.", "HSE06's band edges were sought on its k-mesh, at points where the ground state's bands lie at or near their edges, and where its own levels pointed to a narrower gap. So a place that symmetry doesn't fix is usually taken from those bands, and is only rough.", "Coordinates of k are in the reciprocal axes of the conventional cell.", "The remaining notes are on the crystal's structure and ground state.", "A partly filled 5f shell has several states in r²SCAN, and a calculation can end in one that is up to 0.1 eV per atom above the lowest, with another gap and another ranking of the magnetic orders.", "r²SCAN puts the filled 5f levels of plutonium too high and the empty ones too low, so the real gap may be much wider than r²SCAN's, as it was by 1.5 to 2 eV in our tests of three dioxides.", "r²SCAN+U can choose the wrong magnetic order, or give one to a crystal that really has none."], "caution": "The crystal's structure or ground state is in some doubt; see the notes after the results.", "values": {"band_gap_eV": 1.62, "gap_type": "indirect", "valence_top_at": "near k = (0.4, 0, −0.1)", "conduction_bottom_at": "Γ", "least_direct_gap_eV": 1.66, "least_direct_gap_at": "Γ", "band_gap_with_spin_orbit_eV": null, "sizes_of_the_largest_moments_within_atomic_spheres_μB": {"Mn": 3.9, "Pu": 2.32, "O": 0.15}}, "structure": {"cell": {"a": 7.265, "b": 9.734, "c": 8.082, "beta": 116.41}, "sites": [["Pb", "4e", 0, 0.0607, 0.25], ["Mn", "4e", 0, 0.4427, 0.25], ["Pu", "4c", 0.25, 0.25, 0], ["O", "4e", 0, 0.8225, 0.25], ["O", "8f", 0.0529, 0.3073, 0.0909], ["O", "8f", 0.2445, 0.0474, 0.0997]], "relaxed_in": "r²SCAN+U (U = 1.7 eV on Mn)", "starting_structure": "a calculated one from the Alexandria database"}, "ground_state": {"method": "r²SCAN+U", "program": "dft", "energy_above_hull_meV_per_atom": 208, "band_gap_eV": 0.67, "band_gap_with_spin_orbit_eV": 0.5, "magnetic_order": "ferromagnetic"}, "notes_on_the_results": {"notes": ["Both edges belong to the majority spin.", "HSE06 with spin–orbit coupling isn't set up here for magnets. The change that the coupling makes in r²SCAN+U would leave a gap of 1.45 eV, but what it does to this partly filled shell there needn't hold in HSE06.", "The remaining notes are on the crystal's structure and ground state.", "The search of magnetic orders also led to another form, with space group Cc and 16.08 Å³ per atom, which is 5 meV per atom lower, and which the energy above the hull doesn't count.", "The ground state's moments on plutonium are the spins alone, without the orbital moments that spin–orbit coupling brings. The real moments on plutonium, and their order, may be quite different, or they may vanish."]}, "run_times": {"this_property": ["HSE06 single point with band energies, 2 runs (16 atoms, 30 k-points, bands at 5 k-points, spin-polarised): 6.7 to 9.8 min each on 16 vCPUs (Intel Xeon).", "PBEsol+U single point, 2 runs (16 atoms, 12 k-points, spin-polarised): 23 to 31 s each on 4 vCPUs (Intel Xeon).", "PBEsol+U search for the lowest filling of the orbitals (16 atoms, 12 k-points, spin-polarised, light settings): 87 s on 4 vCPUs (Intel Xeon).", "Together these used 4.6 vCPU-hours."]}}